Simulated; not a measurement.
{"formula": "Sc2Au4ZnAl", "space_group": "R-3m", "property": "Mössbauer parameters", "of": {"nucleus": "197Au"}, "method": {"name": "r²SCAN", "program": "dft", "known_error": "Those of linear gold(I) were 11 to 38% too small, and those of square-planar gold(III) up to 1.9 mm/s off, most of all where the measured one is near zero."}, "notes": ["Spin–orbit coupling is left out, which can move the gradients at and beside Au. In our tests it moved some heavy elements' by next to nothing, and Bi's in Bi₂Se₃ by over half.", "The line was fitted to shifts from −1.47 to +2.45 mm/s, so one outside that range may be further off."], "structure": {"cell": {"a": 4.621, "c": 22.685}, "sites": [["Sc", "6c", 0, 0, 0.2522], ["Au", "6c", 0, 0, 0.1276], ["Au", "6c", 0, 0, 0.3776], ["Zn", "3a", 0, 0, 0], ["Al", "3b", 0, 0, 0.5]], "relaxed_in": "r²SCAN", "starting_structure": "a calculated one from the Alexandria database"}, "values": {"sites": {"Au1": {"isomer_shift_mm_per_s": null, "quadrupole_splitting_mm_per_s": 0.35, "Vzz_1e21_V_per_m2": 3.33, "asymmetry": 0, "Vzz_axis": "along c (along its bonds to Sc and Zn)"}, "Au2": {"isomer_shift_mm_per_s": null, "quadrupole_splitting_mm_per_s": -0.51, "Vzz_1e21_V_per_m2": -4.83, "asymmetry": 0, "Vzz_axis": "along c (along its bonds to Al and Sc)"}}}, "ground_state": {"method": "r²SCAN", "program": "dft", "energy_above_hull_meV_per_atom": 30, "magnetic_order": "none"}, "notes_on_the_results": {"notes": ["The parameters are for atoms at rest. Velocities are for the γ ray of 77.3 keV. The splitting has the sign of eQVzz, for the ground level's tabulated quadrupole moment Q of +547 mb (Stone, IAEA, INDC(NDS)-0833, 2021). A site's number counts its element's sites in the structure's order.", "At Au1 the isomer shift comes out as +4.23 mm/s.", "At Au2 the isomer shift comes out as +5.05 mm/s.", "By Löwdin's projections in the DFT code, Au1's d orbitals hold 9.63 electrons, and dxy + dx²−y² − (dxz + dyz)/2 − dz² is −0.02, with z along the axis of Vzz; Au2's d orbitals hold 9.65 electrons, and dxy + dx²−y² − (dxz + dyz)/2 − dz² is +0.01, with z along the axis of Vzz. These counts move charge from anions to cations, so they compare only between sites with like neighbours, and to about 0.03 electron. A positive imbalance makes Vzz more positive, but uneven p orbitals, which aren't counted, often outweigh it.", "The isomer shift is against a source in Pt, from the density at the nucleus by a straight line that is fitted to the measured shifts of 12 sites. It misses those by nearly a fifth of their range, so the shift isn't given as a value."]}, "run_times": {"this_property": ["r²SCAN single point with electric field gradients (8 atoms, 2,916 k-points): 60 s on 4 vCPUs (Intel Xeon).", "r²SCAN single point with electric field gradients on a coarser k-mesh as a check (8 atoms, 1,372 k-points): 45 s on 4 vCPUs (Intel Xeon).", "r²SCAN single point (8 atoms, 784 k-points): 25 s on 4 vCPUs (AMD EPYC).", "Together these used 8.7 vCPU-minutes."]}}